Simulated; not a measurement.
{"formula": "SrRhIrSn2", "space_group": "P4/nmm", "property": "Mössbauer parameters", "of": {"nucleus": "119Sn"}, "method": {"name": "r²SCAN", "program": "dft", "known_error": "In our tests its isomer shifts missed 27 measured ones by 0.12 mm/s on average, and its splittings were typically a quarter off, and too large for tin(II)."}, "notes": ["The parameters are for atoms at rest. Velocities are for the γ ray of 23.87 keV. The splitting has the sign of eQVzz, for the excited level's tabulated quadrupole moment Q of −132 mb (Stone, IAEA, INDC(NDS)-0833, 2021). A site's number counts its element's sites in the structure's order.", "The isomer shift is against CaSnO₃ or SnO₂, from the density at the nucleus by a straight line that is fitted to the measured shifts of 27 sites. How well it ranks similar crystals hasn't been tested.", "Spin–orbit coupling is left out, which can move the gradients at and beside Ir and Sn. In our tests it moved some heavy elements' by next to nothing, and Bi's in Bi₂Se₃ by over half."], "structure": {"origin_choice": 2, "cell": {"a": 4.554, "c": 10.733}, "sites": [["Sr", "2c", 0.25, 0.25, 0.2459], ["Rh", "2a", 0.75, 0.25, 0], ["Ir", "2c", 0.25, 0.25, 0.631], ["Sn", "2b", 0.75, 0.25, 0.5], ["Sn", "2c", 0.25, 0.25, 0.8762]], "relaxed_in": "r²SCAN", "starting_structure": "a calculated one from the Open Quantum Materials Database"}, "values": {"sites": {"Sn1": {"isomer_shift_mm_per_s": 1.63, "quadrupole_splitting_mm_per_s": 0.57, "Vzz_1e21_V_per_m2": -6.9, "asymmetry": 0, "Vzz_axis": "along c"}, "Sn2": {"isomer_shift_mm_per_s": 1.67, "quadrupole_splitting_mm_per_s": 0.74, "Vzz_1e21_V_per_m2": -8.91, "asymmetry": 0, "Vzz_axis": "along c (towards a neighbouring Ir)"}}, "mean_isomer_shift_mm_per_s": 1.65}, "ground_state": {"method": "r²SCAN", "program": "dft", "energy_above_hull_meV_per_atom": 0, "magnetic_order": "none"}, "notes_on_the_results": {"notes": ["By Löwdin's projections, Sn1's valence shell holds 1.32 s and 2.63 p electrons, of which the p orbital along the axis of Vzz holds 0.97 electrons, and the two across it 0.83 each on average; Sn2's valence shell holds 1.31 s and 2.74 p electrons, of which the p orbital along the axis of Vzz holds 0.96 electrons, and the two across it 0.89 each on average. These counts move charge from anions to cations, so they compare only between sites with like neighbours, and to about 0.03 electron. In our tests an imbalance of under 0.2 electron followed the gradient poorly. In a few test crystals an s electron was worth about +3.6 mm/s of shift, and a p electron −0.4."]}, "run_times": {"this_property": ["r²SCAN single point with electric field gradients (10 atoms, 1,800 k-points): 19 s on 16 vCPUs (AMD EPYC).", "r²SCAN single point with electric field gradients (10 atoms, 784 k-points): 34 s on 4 vCPUs (AMD EPYC).", "r²SCAN single point (10 atoms, 384 k-points): 30 s on 4 vCPUs (AMD EPYC).", "Together these used 9.3 vCPU-minutes."]}}